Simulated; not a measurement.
{"formula": "Al5C3N", "space_group": "P6_3/mmc", "property": "relaxed structure and formation energy", "method": {"name": "r²SCAN", "program": "dft", "known_error": "On alloys and other crystals with few anions or none in our tests, it missed measured formation enthalpies by 0.05 eV per atom and volumes by 1.5% on average. Its competing phases and elements may have used any of our builds. Put on one zero, their energies agreed within 0.13 meV per atom in nine of ten, but about one magnetic run in fifty ended in another state."}, "notes": ["A learned potential took the relaxation's first steps, and DFT finished it. No distortion of lower symmetry was looked for, except any that an order of spins or orbitals brings, so the crystal may be unstable against one.", "The hull is built from a list of measured and predicted phases of these elements, in the same method. Most of those were relaxed by a learned potential and then loosely by DFT, which in a few left the potential's cell as it was.", "A label such as Al1 counts that element's sites, in the structure's order.", "The formation energy is relative to fcc Al, graphite and N₂ molecules.", "The relaxed crystal is itself among the listed phases, one from the Materials Project.", "The gap in r²SCAN is typically 20 to 30% too narrow, by our tests."], "structure": {"cell": {"a": 3.328, "c": 20.805}, "sites": [["Al", "2c", "1/3", "2/3", 0.25], ["Al", "4e", 0, 0, 0.1541], ["Al", "4f", "1/3", "2/3", 0.0479], ["C", "2a", 0, 0, 0], ["C", "4f", "1/3", "2/3", 0.1401], ["N", "2b", 0, 0, 0.25]], "relaxed_in": "r²SCAN", "before_relaxation": {"source": "a calculated one from the Alexandria database", "space_group": "P6_3/mmc", "cell": {"a": 3.346, "c": 20.972}, "sites": [["Al", "2c", "1/3", "2/3", 0.25], ["Al", "4e", 0, 0, 0.1536], ["Al", "4f", "1/3", "2/3", 0.0478], ["C", "2a", 0, 0, 0], ["C", "4f", "1/3", "2/3", 0.1399], ["N", "2b", 0, 0, 0.25]]}}, "values": {"formation_energy_eV_per_atom": -0.487, "energy_above_hull_meV_per_atom": 47, "cohesive_energy_eV_per_atom": 5.55, "band_gap_eV": 1.84, "gap_is_direct": false, "least_direct_gap_eV": 2.56, "density_g_per_cm3": 3.08, "volume_Å3_per_atom": 11.09, "magnetic_order": "none", "dimensions_of_bonding": 3, "is_polar": false, "nearest_neighbours_Å": {"Al–C": 1.92, "Al–N": 1.92}, "neighbours": {"Al1": "3 N at 1.92 Å and 2 C at 2.29 Å [AlN₃C₂ trigonal bipyramid]", "Al2": "3 C at 1.94 Å and 1 N at 2.00 Å [AlC₃N, with angles of 99 and 118°]", "Al3": "4 C (1 at 1.92 and 3 at 2.16 Å) [AlC₄ tetrahedron, uneven bonds, angles 101 to 117°]", "C1": "6 Al at 2.16 Å", "C2": "5 Al (1 at 1.92, 3 at 1.94 and 1 at 2.29 Å)", "N": "5 Al (3 at 1.92 and 2 at 2.00 Å)"}, "shortest_distances_of_other_pairs_Å": {"Al–Al": 2.77}, "lowest_mixture_of_other_formulas": [{"formula": "Al4C3", "space_group": "R-3m", "share_of_atoms": 0.778, "formation_energy_eV_per_atom": -0.22, "structure_is_from": "the Materials Project"}, {"formula": "AlN", "space_group": "P6_3mc", "share_of_atoms": 0.222, "formation_energy_eV_per_atom": -1.631, "structure_is_from": "the Materials Project"}], "energy_above_that_mixture_meV_per_atom": 47}, "measured": ["Measured at an unlisted temperature, in space group P6_3mc: a = 3.280 Å and c = 21.550 Å (Zeitschrift für Physikalische Chemie, Abteilung A: Chemische Thermodynamik, Kinetik, Elektrochemie, Eigenschaftslehre 175, 127, 1935; COD 1010635). Cells that old were often given in kX units, and so may be 0.2% too short. The relaxed volume is 0.6% smaller. The relaxed crystal is more symmetric than the measured one: its cell's shape differs by strains of up to 3.3%, and its atoms are displaced by up to 0.23 Å.", "Measured on Al5C3N (alloy, P63/mmc): band gap 2.2 eV.", "Measured on Al5C3N (P63mc): density 3.039 g/cm³ (X-ray density, X-ray diffraction).", "Measured on Al5C3N (P63mc): volume 11.22 Å³/atom (diffraction)."], "notes_on_the_results": {"notes": ["Through its 2 C and 3 N, Al1 shares edges with 6 Al, and corners with 8 Al (Al–N/C–Al 120 to 180°). Through its 3 C and 1 N, Al2 shares edges with 3 Al, and corners with 10 Al (Al–C/N–Al 99 to 180°). Through its 4 C, Al3 shares edges with 3 Al, and corners with 13 Al (Al–C–Al 99 to 180°).", "Another structure of this formula, a measured one (COD 2310415) in space group P6_3mc, lies 8 meV per atom above the crystal.", "No moments survive from a start with parallel spins.", "The band gap is indirect, from Γ to M. The least direct gap lies at M."]}, "run_times": {"relaxation_and_ground_state": ["The learned potential PET-MAD, first guess at the structure, which DFT may not use (18 atoms): 12 s on 4 vCPUs (Intel Xeon).", "r²SCAN single point, 2 runs (18 atoms): 8 s (242 k-points) and 11 s (98 k-points, spin-polarised) on 4 vCPUs (AMD EPYC).", "r²SCAN relaxation (18 atoms, 98 k-points, 6 steps): 9 s on 4 vCPUs (AMD EPYC).", "r²SCAN single point with band energies, 2 runs (18 atoms, 98 k-points): 7 s (bands at 26 k-points) and 9 s (bands at 47 k-points) on 4 vCPUs (AMD EPYC).", "Together these used 3.7 vCPU-minutes."]}}